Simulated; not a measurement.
{"formula": "Zn5TeSe4", "space_group": "I-4m2", "property": "point defect", "of": {"defect": "Al on Zn's site", "site": ["Zn", "4e", 0, 0, 0.4033]}, "method": {"name": "HSE06 supercell at one k-point, with the atoms held where r²SCAN left them after a search in PBEsol, and corrected for its size", "program": "VASP 6.6.1, with our DFT code for the band gap and the permittivities, and pydefect 0.10.1 for the correction"}, "notes": ["Charges from +1 to −1 were calculated, in a supercell of 90 atoms whose images lie 12.2 Å apart. There, at one mean-value k-point, away from Γ, VASP relaxed twelve defect structures with PBEsol, and then, with r²SCAN, the best at each charge that the defect held. A relaxation stops, often at its first step in the second functional, once it is predicted to gain under 4 meV more in the first or 8 meV in the second, and that gain is counted. One that runs out of steps may have up to 50 meV left. The size correction (after Kumagai and Oba) uses a static permittivity of 9.7 to 9.8 by axis. Of three sites it is on the one that is lowest at a charge of +1, by 0.00 and 0.11 eV in PBEsol. Its other charges were started only there, and on another site its levels may differ.", "Only the nearest neighbours are listed, so longer bonds may be left out.", "A shallow level's depth isn't the hybrid's own, since the model takes its mass and permittivity from the study in r²SCAN.", "The remaining notes are on the crystal's structure and ground state.", "The gap in r²SCAN is typically 20 to 30% too narrow, by our tests.", "With spin–orbit coupling a gap in r²SCAN is usually too narrow, so it needn't be nearer the real one than the gap without."], "caution": "Some of these results are doubtful; see the notes after them.", "structure": {"cell": {"a": 4.078, "c": 28.681}, "sites": [["Zn", "2a", 0, 0, 0], ["Zn", "4e", 0, 0, 0.1937], ["Zn", "4e", 0, 0, 0.4033], ["Te", "2c", 0, 0.5, 0.25], ["Se", "4f", 0, 0.5, 0.0483], ["Se", "4f", 0, 0.5, 0.6451]], "relaxed_in": "r²SCAN", "starting_structure": "a calculated one from the Materials Project"}, "values": {"host_band_gap_eV": 2.07, "stable_charges": [1, 0], "transition_levels": [{"charges": "+1/0", "above_valence_band_eV": 2.05, "below_conduction_band_eV": 0.02, "kind": "shallow donor"}]}, "ground_state": {"method": "r²SCAN", "program": "our DFT code", "energy_above_hull_meV_per_atom": 15, "magnetic_order": "none"}, "notes_on_the_results": {"notes": ["VASP then ran HSE06 on two of the defect's structures and on the perfect cell, with the atoms held. Those are the states that were stable in r²SCAN or might become so, and the hybrid hasn't tested any other charge. The valence-band top is the perfect cell's highest level, moved by r²SCAN's step from its k-point to the true top, and the gap of 2.1 eV is HSE06's by our DFT code. These values leave out spin–orbit coupling, which narrows the ground state's gap by 0.21 eV.", "As the Fermi level rises through the gap, the defect's charge goes from +1 to 0. (+1/0) is shallow: no deeper state of its electron was found, and a hydrogen-like model with a calculated band mass of 0.14 free-electron masses binds it by roughly 0.019 eV. No negative state was found to be stable in the gap.", "Counting from the valence-band top, the study from r²SCAN's energies, in the same gap, has (+1/0) shallow, about 0.019 eV from the conduction-band bottom by a hydrogen-like model.", "At a charge of +1, it has 4 Se at 2.41 Å, where Zn had 4 Se at 2.47 Å.", "In HSE06 some of the charge is in a band at a charge of 0, so that state is left out.", "At a charge of −1 the extra electrons spread widely from each of the search's usual starting structures that settled in PBEsol, whose conduction band lies too low. So three distorted starting structures were relaxed again at a k-point where that band lies 0.88 eV higher. The lowest structure that kept those electrons localised was relaxed in r²SCAN at the usual k-point, and kept them there too.", "These further numbers aren't settled. A state at a charge of 0 isn't counted, since some of the charge is in a band. If it is counted, then by HSE06's own states, at +1 and 0, (+1/0) lies 0.56 eV inside the conduction band. The energy of so spread an electron depends on the cell. At its one k-point, the perfect crystal's lowest empty level lies 0.80 eV above the conduction-band bottom, and the electron gains up to 0.06 eV by exchange with itself."], "on_the_method": {"known_error": "Twenty donors' levels were 0.13 eV from measured ones on average, but the eight deeper than 0.1 eV were 0.3 off and the worst 1.2."}}, "run_times": {"this_property": ["Our DFT code, r²SCAN single point (10 atoms, 49 k-points): 7 s on 4 vCPUs (Intel Xeon 6975P-C).", "Our DFT code, HSE06 single point (10 atoms, 49 k-points): 40 s on 16 vCPUs (Intel Xeon).", "Our DFT code, r²SCAN single point with band energies (10 atoms, 81 k-points, bands at 4 k-points): 9 s on 4 vCPUs (Intel Xeon 6975P-C).", "Our DFT code, r²SCAN DFPT Γ-point phonons, permittivity and Born charges with their ground state (10 atoms, 81 k-points, 392-point k-mesh for the density and further k-points of its own for the field's response): 68 s on 16 vCPUs (AMD EPYC).", "pydefect, finite-size charge corrections, 13 runs: 2 to 3 s each on 4 vCPUs, summing to 28 s.", "Its runs, timed or not, include those on the perfect crystal, and the semilocal search for the defect's structures."]}}